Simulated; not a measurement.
{"material": "amorphous Si₈₆Mg₁₄ oxynitride with 25% N", "nominal_atomic_percent": {"Mg": 5.28, "N": 15.58, "O": 46.73, "Si": 32.41}, "how_its_cells_were_made": "The learned potential PET-MAD-S 1.6 cooled 6 melts of about 102 atoms (starting temperature 3700 to 4200 K) at 82 to 92 K/ps, with its pressure corrected to DFT's, to 45% of their starting temperature, and then to 300 K in a few ps. VASP, in r²SCAN+rVV10 without spin, then relaxed each glass's atoms and volume at 0 K. Springs kept the hot anions from pairing. So fast a quench leaves more disorder than a real glass has, and the composition may really crystallise or unmix.", "cell": "Number 5 of 6. One cell's values scatter about the glass's.", "atoms_in_the_cell": {"Mg": 5, "N": 16, "O": 49, "Si": 34}, "structure": {"method": "A learned potential's quench, last relaxed in r²SCAN+rVV10 by our DFT code.", "cubic_cell_side_angstrom": 10.783, "positions_angstrom": {"Mg": [[4.66, 2.63, 9.74], [2.98, 8.36, 0.68], [1.49, 9.46, 8.66], [10.68, 8.04, 6.04], [2.69, 7.16, 3.97]], "N": [[7.5, 5.07, 5.41], [5.74, 2.44, 5.99], [5.18, 3.97, 4.06], [9.87, 3.1, 2.36], [7.48, 2.31, 1.41], [6.28, 6.85, 3.36], [10.54, 8.88, 3.52], [3.34, 2.35, 3.94], [6.47, 3.73, 9.88], [7.86, 8.57, 7.97], [9.54, 8.85, 10.1], [3.08, 1.34, 10.3], [5.06, 0.94, 8.52], [9.15, 6.49, 9.57], [6.57, 10.38, 1.36], [9.27, 3.73, 10.43]], "O": [[7.53, 7.76, 0.84], [7.72, 4.77, 2.65], [0.66, 2.16, 0.56], [4.44, 4.95, 9.18], [9.29, 0.13, 1.04], [1.56, 0.38, 2.9], [3.28, 6.66, 7.54], [6.03, 9.09, 9.91], [3.22, 9.45, 9.73], [2.53, 0.27, 7.91], [4.98, 8.04, 1.32], [8.88, 6.83, 3.93], [2.92, 4.06, 1.9], [6.35, 6.59, 9.21], [9.36, 6.79, 6.85], [7.84, 10.08, 3.6], [0.51, 0.12, 9.79], [7.78, 1.3, 10.02], [0.02, 8.51, 7.89], [0.53, 6.14, 3.32], [0.73, 2.51, 4.37], [2.74, 9.01, 6.6], [0.58, 4.82, 0.9], [8.44, 2.61, 4.18], [6.88, 8.35, 5.51], [3.89, 6.04, 2.93], [9.9, 7.1, 1.45], [8.8, 4.42, 7.75], [10.0, 0.62, 4.03], [6.98, 0.04, 6.6], [10.34, 4.81, 5.48], [5.2, 8.42, 7.59], [2.4, 8.62, 2.72], [1.91, 0.4, 5.37], [1.34, 6.89, 5.5], [4.47, 0.19, 5.99], [2.62, 6.49, 0.52], [4.35, 7.6, 5.21], [1.02, 2.4, 8.75], [5.08, 5.04, 6.64], [0.35, 4.95, 8.7], [9.17, 9.51, 5.74], [2.64, 4.13, 7.54], [5.34, 9.4, 3.63], [5.85, 1.17, 3.54], [0.75, 9.51, 1.06], [2.33, 4.8, 4.51], [5.56, 5.58, 0.81], [2.4, 4.08, 10.14]], "Si": [[5.98, 4.14, 5.61], [7.74, 2.91, 10.52], [9.56, 4.88, 9.15], [9.34, 9.98, 4.16], [8.98, 5.28, 6.37], [6.37, 10.52, 3.06], [7.57, 5.84, 3.85], [5.64, 0.97, 6.95], [3.68, 0.21, 9.22], [0.88, 5.5, 4.81], [7.68, 9.37, 6.5], [10.51, 3.45, 0.85], [6.38, 8.11, 8.67], [10.15, 7.23, 3.01], [8.19, 3.22, 2.64], [1.15, 9.62, 2.64], [4.98, 2.25, 4.39], [9.01, 7.49, 0.18], [1.94, 1.44, 4.1], [1.57, 3.91, 8.76], [7.77, 0.72, 0.77], [5.75, 8.06, 4.43], [6.31, 8.83, 0.68], [10.34, 10.09, 0.08], [10.02, 2.22, 3.8], [5.16, 6.52, 2.06], [5.83, 5.25, 10.0], [3.88, 5.17, 7.69], [1.44, 1.52, 10.09], [9.41, 7.9, 8.51], [3.92, 7.9, 6.78], [3.49, 4.17, 3.45], [2.96, 10.64, 6.42], [2.19, 4.98, 0.73]]}}, "density": {"method": "The volume that VASP's r²SCAN+rVV10 gave after the learned potential's quench.", "known_error": "It was 4% from the measured density (root mean square) in 45 oxide glasses and dense films.", "g_per_cm3": 2.76}, "thermal_conductivity": {"method": "Calculated by the harmonic theory of Allen and Feldman, in r²SCAN+rVV10 without spin, by our plane-wave PAW DFT code. That relaxed the cell's atoms again at its volume, to 0.003 eV/Å, and found its force constants by perturbation theory, at 500 eV and Γ. They were interpolated to 4×4×4 wavevectors, with the long-ranged forces of the Born charges. A mode's diffusivity sums its couplings to the others by the heat flux, and we gave that sum's delta function a Gaussian's standard deviation of 1.5 meV, which is four spacings of the lower half of the modes. The modes have Bose–Einstein statistics, and the structure is frozen at every temperature. Anharmonicity, the long free paths of sound waves, any electrons' heat and a film's interfaces are left out.", "known_error": "It usually reads low, and it failed its check on films. For about 55 bulk oxide glasses at room temperature, it gave a median 0.8 of the measured value, and 0.65 to 1.1 for eight in ten. About a quarter of those were measured as diffusivities, which we multiplied by our own heat capacities. For 19 oxide and nitride films the median was 0.8 too, but that range was 0.5 to 1.6, and it predicted the changes between one laboratory's films no better than assuming none. In–Zn and In–Ga–Zn oxides read 0.45 to 0.75, and no oxide of Hf or Zr could be checked. Other temperatures are nearly unchecked, and the cold values can be much lower still, as Si₃N₄'s was at 100 K.", "at_300_k_w_per_m_k": 1.1, "along_x_y_and_z_at_300_k_w_per_m_k": [1.05, 1.15, 1.1], "by_temperature_w_per_m_k": {"100 K": 0.475, "150 K": 0.71, "200 K": 0.881, "250 K": 1.01, "300 K": 1.1, "400 K": 1.23, "500 K": 1.31, "600 K": 1.36}}, "dielectric_response": {"method": "Perturbation theory in r²SCAN+rVV10 by our DFT code, on a shifted 2×2×2 mesh, with the ions' part from the harmonic modes at Γ. One soft mode can dominate that part in a cell.", "known_error": "These weren't themselves checked against measurements. In 356 oxide cells both constants were a median 2% above those of a method in VASP, whose static constant erred by about 25% against measured oxides. That one was 1.6 to 1.8 times too high for five of nine films with much La or Zr, and only 0.4 to 0.6 of the four highest measured constants, those of Nb₂O₅, SrTa₂O₆, LaLuO₃ and a bismuth borate.", "electronic_dielectric_constant": 2.8, "static_dielectric_constant": 6.21, "mean_born_charges_e": {"Mg": 2.08, "N": -2.1, "O": -1.78, "Si": 3.25}}, "run_times": ["r²SCAN+rVV10 relaxation, perturbation theory with a field and Allen–Feldman sums in our DFT code (104 atoms): 384 s on 16 vCPUs (AMD EPYC)."]}